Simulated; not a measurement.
{"formula": "SrAg2SiSe4", "space_group": "I222", "property": "lattice thermal conductivity", "of": {"temperature_K": 600}, "method": {"name": "the phonons' Boltzmann equation with three-phonon, four-phonon and isotope scattering, and wave-like tunnelling between branches, on forces from r²SCAN+rVV10", "program": "The DFT code, phono3py 4.13 and FourPhonon 1.3, with our own scripts for the force constants", "known_error": "In our tests near 300 K, some in PBEsol, crystals that were too anharmonic for this method or had imaginary modes came out at 0.3 to 4 times the measured value."}, "notes": ["The crystal is taken as perfectly ordered, and any mixing of its elements on one kind of site, as in a solid solution, would usually lower the conductivity, and greatly if their masses differ widely.", "Wavevectors q are in the reciprocal axes of the conventional cell.", "The remaining notes are on the crystal's structure and ground state.", "r²SCAN+rVV10 puts Cu's and Ag's filled d levels too high, so such a compound's gap is typically 0.6 to 1.1 eV too narrow, and can close."], "caution": "Some of these results are doubtful; see the notes after them.", "structure": {"cell": {"a": 7.057, "b": 7.105, "c": 7.842}, "sites": [["Ag", "4i", 0, 0, 0.3091], ["Sr", "2b", 0.5, 0, 0], ["Si", "2d", 0, 0.5, 0], ["Se", "8k", 0.1868, 0.3097, 0.1624]], "relaxed_in": "r²SCAN+rVV10", "starting_structure": "a calculated one, made by putting other elements into a structure from the Materials Project or the Crystallography Open Database and relaxing it with the learned potential PET-OMat"}, "values": {"conductivity_W_per_m_K": null}, "ground_state": {"method": "r²SCAN+rVV10", "program": "dft", "energy_above_hull_meV_per_atom": 0, "magnetic_order": "none"}, "notes_on_the_results": {"notes": ["The conductivity isn't settled, since at 600 K the calculated widths of its phonons are on average 19.9% of their frequencies, counting none as over 100%, and we trust this perturbation theory only up to 8%. Without four-phonon scattering, whose calculated rates are unsure once they are so high, the mean width would be 9.7%. The fitted force constants give no imaginary phonon.", "The solution itself came to 0.43 W/(m K), as a mean over directions. That and the figures below may be far off, and count as no values. In our tests, crystals that were too anharmonic mostly came out at 0.4 to 0.9 times their measured conductivities, but CuI at 4 times. The force constants were fitted to the forces in 178 randomly displaced supercells, with Born charges found by perturbation theory with r²SCAN.", "By direction, the solution came to 0.56 W/(m K) along a, 0.37 along b and 0.36 along c.", "The heat capacity is 1.66 MJ/(m³ K). In displacements as large as classical thermal motion's, the cubic forces are 29% of the harmonic ones. The strongest bonds set that figure, which says little of a loosely held atom. Over all the modes, most of which carry little heat, the phonons' widths are on average 19.9% of their frequencies, and would be 9.7% without four-phonon scattering. Four-phonon collisions make 30% of the scattering of those that carry the heat.", "Half of the heat is carried by phonons below 27 cm⁻¹, and nine tenths below 122, in a spectrum that reaches 429 and whose widest gap runs from 228 to 402. Half is carried by free paths of over 6.0 nm, in modes that hold 0.44% of the heat capacity. Half is carried by phonons that are faster than 1.6 km/s, and half by those that live longer than 2.9 ps. These medians follow whichever modes still carry the heat, so more scattering can raise them.", "By frequency, in steps of 20 cm⁻¹ from zero, the shares of the heat are 36, 32, 11, 4, 4, 3, 4 and 2%, with 4% above 160. By branch, counted from the lowest at each wavevector, the first 6 carry 20, 29, 23, 3, 3 and 1%, and the other 18 together 21%.", "These are the 8 modes with the largest shares of the heat on this mesh of 1,458 wavevectors, each with its number of equivalent wavevectors, its frequency, speed and lifetime, and their joint share: branch 3 at q = (1/9, 0, 1/9), ×4, 27 cm⁻¹, 3.7 km/s, 6.2 ps, 3.8%; branch 3 at q = (1/9, 0, 0), ×2, 22 cm⁻¹, 4.1 km/s, 8.1 ps, 3.8%; branch 2 at q = (0, 0, 1/9), ×2, 9 cm⁻¹, 1.7 km/s, 52 ps, 3.6%; branch 1 at q = (0, 0, 1/9), ×2, 8 cm⁻¹, 1.8 km/s, 35 ps, 2.8%; branch 2 at q = (1/9, 1/9, 0), ×4, 14 cm⁻¹, 1.7 km/s, 18 ps, 2.5%; branch 3 at q = (0, 0, 1/9), ×2, 15 cm⁻¹, 2.9 km/s, 12 ps, 2.3%; branch 3 at q = (1/9, 1/9, 1/9), ×8, 32 cm⁻¹, 3.3 km/s, 2.5 ps, 2.2%; branch 3 at q = (0, 1/9, 0), ×2, 17 cm⁻¹, 3.2 km/s, 6.8 ps, 1.9%. The modes nearest Γ also stand for the longer waves that the mesh misses, so their shares, and those of the lowest frequencies, depend on the mesh. The four-phonon rates are sampled at random, so the lifetime and share of a mode that is scattered mostly that way can be far off.", "It would be 26% higher without four-phonon scattering, 1% higher with one isotope of each element, and the same by relaxation times. Tunnelling between modes gives 53% of it, or 0.23 W/(m K), which is left out of the shares of the heat above. Our own correction for the longest sound waves, which phono3py's mesh samples poorly, gives 7% of the conductivity. In grains of 100 nm, whose walls scatter every phonon, it is 0.41 W/(m K), or 95% as much. That includes 0.23 W/(m K) of tunnelling, which was calculated again with the walls' scattering added to the modes' widths. Of the heat in those grains, tunnelling aside, half is carried below 28 cm⁻¹ and nine tenths below 126, and the lowest three branches carry 67%. With tunnelling, the conductivity within such a grain is 0.53 W/(m K) along a, 0.35 along b and 0.33 along c. Tunnelling isn't calculated again for the mean values without four-phonon scattering and with one isotope of each element, but is held at 0.23 W/(m K).", "By the fitted force constants, the lowest optical mode at Γ is 41 cm⁻¹, with 40% of its kinetic energy on Sr, 36% on Se and 23% on Ag; and the lowest mode of the waves that double the cell, at q = (0, 1/2, 1/2), is 27 cm⁻¹, moving the atoms mostly along c, with 86% of its kinetic energy on Ag and 12% on Se. Under 40 cm⁻¹ the fit can be off by tens of cm⁻¹, and can hide a weak instability. A mode can be low because its atoms are heavy, so these shares needn't show which atom is held most loosely.", "At 600 K its phonons are strongly damped. Heat then also shifts their frequencies, which is left out, and can change the value by a third or more.", "A separate calculation of its harmonic spectrum, by frozen waves, found no imaginary mode at its own wavevectors."]}, "run_times": {"this_property": ["Drawing of randomly displaced supercells: 1 s on 4 vCPUs (AMD EPYC).", "r²SCAN+rVV10 single point, 144 runs: from 8 s (32 atoms, 12 k-points) to 23 s (40 atoms, 12 k-points) on 16 vCPUs, summing to 32 min.", "r²SCAN+rVV10 single point, 38 runs (24 atoms): from 17 s to 29 s (both of those: 12 k-points) on 4 vCPUs (AMD EPYC), summing to 15 min.", "r²SCAN DFPT permittivity and Born charges with their ground state (8 atoms, 108 k-points, 500-point k-mesh for the density and further k-points of its own for the field's response): 49 s on 16 vCPUs (AMD EPYC).", "phono3py and FourPhonon, phonon Boltzmann transport with three-phonon scattering and randomly sampled four-phonon processes, after a fit of force constants to given forces (8 atoms, 1,458 three-phonon q-points): 6.5 min on 16 vCPUs (Intel Xeon).", "Together these used 11 vCPU-hours."]}}